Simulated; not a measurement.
{"formula": "CsAgRuCl6", "space_group": "C2", "property": "band gap", "method": {"name": "HSE06, without phonons or spin–orbit coupling", "program": "dft", "known_error": "In our one test on a magnet of a 4d or 5d metal HSE06's gap was about 2 eV wider than the measured one, and in 44 magnetic insulators of 3d metals it missed by 0.7 eV on average."}, "notes": ["Whether the gap is direct is judged in the zone of the magnetic cell, which is twice as large as the crystal's primitive cell and folds its bands.", "The remaining notes are on the crystal's structure and ground state.", "r²SCAN+rVV10 can choose the wrong magnetic order, or give one to a crystal that really has none."], "caution": "The crystal's structure or ground state is in some doubt; see the notes after the results.", "structure": {"cell": {"a": 6.877, "b": 11.06, "c": 7.424, "beta": 92.05}, "sites": [["Cs", "2a", 0, 0, 0], ["Ag", "2b", 0, 0.6852, 0.5], ["Ru", "2b", 0, 0.3276, 0.5], ["Cl", "4c", 0.1537, 0.4783, 0.6677], ["Cl", "4c", 0.1712, 0.1818, 0.6699], ["Cl", "4c", 0.2497, 0.3187, 0.2909]], "relaxed_in": "r²SCAN+rVV10", "starting_structure": "a calculated one from the Alexandria database"}, "values": {"band_gap_eV": 1.54, "gap_type": "indirect", "least_direct_gap_eV": 1.58}, "ground_state": {"method": "r²SCAN+rVV10", "program": "dft", "energy_above_hull_meV_per_atom": 80, "band_gap_eV": 0.37, "magnetic_order": "antiferromagnetic"}, "notes_on_the_results": {"notes": ["The remaining notes are on the crystal's structure and ground state.", "The crystal's relaxation began in space group P312 with 9 atoms in the primitive cell, and didn't keep that symmetry.", "The pattern of the opposed spins is in doubt, since the order that was lowest in rougher runs seems to lack a change of structure by which the ground state gained.", "Against the structure on which the magnetic orders were first compared, the lowest one's relaxation strains the crystal by up to 4.1% and shifts atoms by up to 0.33 Å.", "The ground state leaves out spin–orbit coupling, which is strong on Ru, and can change or remove the moments, and with them the order and any gap."]}, "run_times": {"this_property": ["HSE06 single point with band energies (18 atoms, 20 k-points, bands at 6 k-points, spin-polarised): 89 s on 32 vCPUs (Intel Xeon)."]}}